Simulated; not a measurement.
{"material": "amorphous Zn₆₁Sn₁₉In₁₁Ga₉ oxide", "family": "amorphous oxide semiconductors", "design": {"base": "Zn", "second": "In", "second_percent": 11, "third": "Ga", "third_percent": 9, "fourth": "Sn", "fourth_percent": 19}, "nominal_atomic_percent": {"Ga": 3.93, "In": 4.8, "O": 56.33, "Sn": 8.3, "Zn": 26.64}, "method": "One cell of this glass, which learned potentials quenched from the melt and DFT then relaxed. One cell's values scatter about the glass's. Springs kept the hot anions from pairing. So fast a quench leaves more disorder than a real glass has, and the composition may really crystallise or unmix. VASP then calculated the cells in r²SCAN+rVV10 at one k-point, without spin. A cell counts as relaxed if no force is over 0.15 eV/Å. A learned potential proposes how the ions follow a strain or a field, and directions in which it slides are pinned. That can leave one cell's modulus a fifth too high. The moduli are Voigt's averages, an upper bound. Neighbours are counted within 1.32 times the cation's usual distance to its three nearest anions, and their means are over the cations. The mean bond length averages each kind of bond's median. The formation energy is from the elements' crystals and molecules, whose runs had their own cutoff and k-meshes, with no correction. The electrons' responses are plain r²SCAN's. ε∞ is from our DFT code, by perturbation theory on a 3×3×3 mesh, with the cells as VASP had relaxed them. The ions' part of κ is VASP's, with Born charges from a finite field at one k-point. The spectrum is VASP's, of independent electrons on a 3×3×3 mesh, with the empty bands raised by HSE06's shift. Tauc's line is fitted where α is 30,000 to 200,000 per cm, and no gap is given where it ends well below the cells' lowest transitions. The index is at 633 nm, from our DFT code's ε∞, with that spectrum's dispersion.", "check_against_measurements": {"summary": "Against measurements on dense films and bulk glasses of oxides and oxynitrides, this method's mean error, and its root-mean-square error in a change, were: density 1% low and 5% (45 cases); Young's modulus 18% low and 21% (29 cases); index 1% high and 3% (34 cases); dielectric constant κ 3% low and 37% (76 cases); Tauc gap 13% low and 23% (31 cases, and 1 with no value). Over amorphous materials of all sorts, they were 1% high and 2% for 50 bond lengths, and 1% high and 13% for 53 coordination numbers. No formation energy or thermal conductivity was compared. Those cases had ε∞ from VASP's finite field at one k-point, so the index and κ with our DFT code's ε∞ haven't been compared with measurements.", "properties": {"density": {"bar": "met", "least_change_taken_as_resolved": "12%"}, "Young's modulus": {"bar": "missed, with an error in a change of 21% (23% among films), against a bar of 11% and 64% for predicting no change", "least_change_taken_as_resolved": "26%"}, "refractive index": {"bar": "missed, with an error in a change of 4.1% among films, against a bar of 3.5% and 19% for predicting no change", "least_change_taken_as_resolved": "7%"}, "dielectric constant κ": {"bar": "missed, with an error in a change of 37% (45% among films), against a bar of 15% and 90% for predicting no change", "least_change_taken_as_resolved": "57%"}, "mean bond length": {"bar": "missed, with an error in a change of 2.7% among films, against a bar of 2% and 22% for predicting no change", "least_change_taken_as_resolved": "4%"}, "mean coordination number": {"bar": "missed, with an error in a change of 13% (15% among films), against a bar of 10% and 69% for predicting no change", "least_change_taken_as_resolved": "17%"}}}, "atoms_in_the_cell": {"Ga": 4, "In": 6, "O": 58, "Sn": 8, "Zn": 27}, "density_g_per_cm3": 6.098, "youngs_modulus_gpa": 114.316, "mean_coordination": 4.711, "mean_bond_length_angstrom": 2.029, "formation_energy_ev_per_atom": -1.672, "static_dielectric_constant": 13.235, "refractive_index": 2.153, "bulk_modulus_gpa": 105.421, "shear_modulus_gpa": 43.325, "electronic_dielectric_constant": 4.347, "hse06_gap_between_levels_at_gamma_ev": 2.12, "failures": [], "structure_from_the_learned_potential": {"cubic_cell_side_angstrom": 10.797, "positions_angstrom": {"Ga": [[6.725, 8.325, 9.272], [6.521, 4.767, 4.291], [6.717, 1.63, 3.736], [4.58, 6.504, 10.084]], "In": [[6.163, 6.257, 7.036], [6.794, 9.547, 6.016], [3.733, 2.492, 3.335], [2.845, 7.768, 1.344], [1.785, 7.528, 8.366], [1.082, 10.665, 8.316]], "O": [[7.209, 0.572, 7.315], [7.633, 6.684, 8.502], [2.719, 6.869, 6.47], [0.182, 3.953, 5.327], [7.65, 2.04, 9.995], [3.59, 7.19, 3.296], [10.555, 10.173, 4.46], [4.645, 3.542, 1.761], [0.473, 3.403, 8.255], [2.097, 9.287, 3.895], [8.176, 2.239, 5.015], [10.065, 0.901, 8.428], [5.171, 5.707, 5.242], [3.293, 0.86, 4.584], [7.506, 2.358, 2.16], [0.337, 7.077, 4.388], [2.112, 1.864, 1.957], [10.75, 9.882, 1.416], [8.964, 7.064, 0.644], [10.406, 4.64, 2.499], [7.385, 10.713, 4.297], [2.802, 9.416, 7.803], [3.203, 7.896, 10.025], [8.967, 8.101, 3.373], [7.018, 7.496, 5.284], [0.75, 6.179, 9.569], [6.508, 4.752, 10.684], [2.781, 4.452, 3.732], [10.353, 1.783, 0.33], [4.807, 9.256, 5.166], [9.958, 6.465, 6.814], [8.279, 5.137, 4.784], [5.209, 0.824, 2.747], [3.171, 3.42, 6.548], [9.387, 4.405, 10.413], [0.86, 7.234, 1.69], [3.289, 3.612, 9.551], [5.687, 3.076, 4.355], [7.866, 10.268, 1.258], [4.48, 5.945, 8.38], [8.702, 3.578, 7.882], [6.243, 4.084, 7.447], [2.284, 0.27, 10.004], [0.169, 8.817, 8.561], [3.707, 5.902, 0.79], [8.338, 9.212, 9.365], [5.657, 9.953, 9.881], [1.246, 4.252, 0.558], [6.014, 7.452, 10.725], [5.663, 8.943, 2.565], [6.255, 5.798, 2.739], [1.633, 0.984, 6.639], [4.553, 1.372, 8.094], [10.028, 1.899, 3.079], [8.801, 8.961, 6.486], [5.194, 1.538, 10.725], [3.287, 9.828, 1.53], [5.782, 8.442, 7.615]], "Sn": [[0.103, 8.698, 3.053], [9.68, 2.623, 9.388], [4.074, 10.017, 3.432], [9.035, 7.155, 5.182], [0.401, 2.882, 1.79], [6.257, 0.9, 9.041], [10.547, 5.818, 0.591], [6.33, 2.991, 0.717]], "Zn": [[1.636, 0.092, 1.071], [9.203, 9.053, 0.331], [3.626, 1.434, 6.441], [8.928, 10.347, 7.845], [3.431, 1.742, 9.746], [9.255, 0.682, 4.587], [4.433, 3.939, 8.01], [3.73, 9.702, 9.543], [3.173, 4.024, 0.641], [4.264, 5.418, 2.647], [3.381, 5.063, 5.598], [0.914, 5.193, 3.938], [10.068, 4.603, 6.98], [5.55, 7.42, 3.901], [7.184, 6.305, 1.053], [1.577, 4.479, 9.319], [2.276, 7.519, 4.728], [7.754, 4.845, 9.163], [4.01, 8.431, 6.721], [1.449, 0.035, 4.983], [9.359, 7.726, 8.182], [5.825, 10.378, 1.072], [7.552, 9.301, 2.93], [9.378, 3.592, 4.15], [1.268, 2.884, 6.525], [7.388, 2.751, 6.679], [8.956, 1.017, 1.533]]}}, "structure_relaxed_by_dft": {"cubic_cell_side_angstrom": 10.788, "positions_angstrom": {"Ga": [[6.715, 8.32, 9.271], [6.523, 4.757, 4.305], [6.72, 1.625, 3.73], [4.586, 6.474, 10.082]], "In": [[6.159, 6.255, 7.027], [6.792, 9.54, 6.008], [3.732, 2.491, 3.332], [2.845, 7.755, 1.344], [1.779, 7.515, 8.364], [1.075, 10.657, 8.303]], "O": [[7.195, 0.581, 7.297], [7.629, 6.688, 8.494], [2.708, 6.86, 6.468], [0.18, 3.953, 5.323], [7.651, 2.038, 9.988], [3.578, 7.175, 3.295], [10.549, 10.155, 4.458], [4.656, 3.539, 1.768], [0.472, 3.399, 8.256], [2.098, 9.278, 3.867], [8.174, 2.237, 5.008], [10.06, 0.902, 8.433], [5.158, 5.713, 5.231], [3.299, 0.859, 4.577], [7.517, 2.361, 2.157], [0.336, 7.07, 4.38], [2.119, 1.863, 1.961], [10.727, 9.885, 1.411], [8.957, 7.063, 0.632], [10.389, 4.641, 2.5], [7.374, 10.693, 4.289], [2.784, 9.406, 7.802], [3.194, 7.876, 10.016], [8.959, 8.086, 3.368], [7.022, 7.485, 5.294], [0.733, 6.168, 9.556], [6.474, 4.759, 10.656], [2.771, 4.437, 3.724], [10.358, 1.785, 0.332], [4.806, 9.247, 5.156], [9.97, 6.476, 6.823], [8.284, 5.136, 4.805], [5.209, 0.82, 2.735], [3.16, 3.416, 6.544], [9.361, 4.396, 10.433], [0.851, 7.238, 1.675], [3.3, 3.616, 9.551], [5.674, 3.067, 4.355], [7.849, 10.26, 1.253], [4.481, 5.938, 8.362], [8.69, 3.578, 7.889], [6.242, 4.091, 7.406], [2.272, 0.276, 9.991], [0.168, 8.811, 8.602], [3.702, 5.889, 0.801], [8.321, 9.227, 9.356], [5.642, 9.948, 9.866], [1.246, 4.25, 0.556], [6.006, 7.453, 10.733], [5.647, 8.917, 2.559], [6.27, 5.785, 2.742], [1.622, 0.979, 6.627], [4.553, 1.395, 8.08], [10.037, 1.889, 3.084], [8.804, 8.964, 6.47], [5.19, 1.548, 10.71], [3.293, 9.823, 1.51], [5.779, 8.44, 7.602]], "Sn": [[0.101, 8.69, 3.043], [9.674, 2.626, 9.388], [4.073, 10.007, 3.42], [9.042, 7.158, 5.189], [0.409, 2.884, 1.795], [6.251, 0.9, 9.032], [10.539, 5.814, 0.588], [6.335, 2.997, 0.714]], "Zn": [[1.632, 0.092, 1.065], [9.199, 9.048, 0.319], [3.619, 1.431, 6.432], [8.925, 10.349, 7.828], [3.42, 1.744, 9.739], [9.246, 0.669, 4.585], [4.439, 3.921, 7.995], [3.715, 9.687, 9.556], [3.172, 4.011, 0.655], [4.271, 5.409, 2.65], [3.369, 5.059, 5.593], [0.912, 5.19, 3.935], [10.048, 4.606, 6.973], [5.544, 7.405, 3.909], [7.182, 6.302, 1.058], [1.589, 4.475, 9.309], [2.272, 7.519, 4.731], [7.754, 4.853, 9.161], [4.005, 8.442, 6.718], [1.455, 0.046, 4.955], [9.361, 7.726, 8.202], [5.807, 10.375, 1.068], [7.538, 9.275, 2.914], [9.372, 3.587, 4.134], [1.256, 2.879, 6.52], [7.387, 2.734, 6.68], [8.963, 1.002, 1.525]]}}, "run_times": ["r²SCAN response to a field in our DFT code, 4 runs (96 to 103 atoms): 27 to 35 s each on one H100."]}